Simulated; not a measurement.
{"formula": "ScInO", "space_group": "R-3m", "property": "phonon-limited electrical resistivity", "method": {"name": "An attempt at harmonic phonons and their coupling to the electrons by linear response in r²SCAN, without spin–orbit coupling, and then at the Boltzmann equation, whose result our own script scales to the converged plasma energy", "program": "dft", "known_error": "In our tests, several metals that have been made had an imaginary phonon in PBEsol, and of the 48 that didn't, three had one in r²SCAN."}, "notes": ["The DFT code relaxed the crystal again in r²SCAN, where its volume is the same. Linear response gave its harmonic phonons and their coupling to the electrons, on a mesh that stands for a supercell 13 Å wide. The electrons' smearing of 0.4 eV, with which the phonons were calculated, can hide a weak charge-density wave. For the sums over the Fermi surface, the phonons and their coupling were interpolated onto a much denser mesh."], "caution": "Some of these results are doubtful; see the notes after them.", "structure": {"cell": {"a": 3.458, "c": 30.634}, "sites": [["Sc", "6c", 0, 0, 0.1223], ["In", "6c", 0, 0, 0.3719], ["O", "6c", 0, 0, 0.1951]], "relaxed_in": "r²SCAN", "starting_structure": "a calculated one from the Alexandria database"}, "values": {"resistivity_300K_microohm_cm": null}, "ground_state": {"method": "r²SCAN", "program": "dft", "energy_above_hull_meV_per_atom": 102, "magnetic_order": "none"}, "notes_on_the_results": {"notes": ["No value is given. Its phonons are real at the calculated wavevectors but come out imaginary between them, as they do in a crystal that is nearly unstable, or on a mesh that is too coarse. One such is 2.1i meV, which may be a real instability or the interpolation's fault. There were 4 runs, in which the phonons' mesh, the k-points and the Fermi surface's mesh stood for supercells of the following widths. At 13, 39 and 104 Å, some phonons came out imaginary between the calculated wavevectors, and λ was 1.24. At 14, 29 and 114 Å, some phonons came out imaginary between the calculated wavevectors. At 17, 35 and 104 Å, the same happened. At 22, 45 and 135 Å, the same happened. No larger mesh was tried, by our limits on a calculation's memory and time. The last run that gave numbers is the one at 13, 39 and 104 Å.", "The run's numbers follow all the same. They may be far off.", "By the Boltzmann equation, phonons give a perfect crystal 62.2 μΩ cm at 300 K, as the inverse of its mean conductivity. It is 42.9 in the plane of a and b, and 624 along c.", "Carriers, in r²SCAN: a plasma energy of 4.60 eV, 0.43 states per eV per atom at the Fermi level, and a root mean square speed of 0.58 × 10⁶ m/s. The plasma energy is a root mean square over directions. It is 5.52 in the plane of a and b, and 1.65 along c.", "Scattering: λ = 1.24, and λ_tr = 1.17 with each collision counted by how much it turns the current. Half of λ_tr comes from phonons under 6.9 meV. The lifetime, by Drude's formula, is 3.71 fs.", "In μΩ cm, the resistivity is 1207 λ_tr over the square of the plasma energy in eV, times 0.97 for how fully 300 K excites the phonons, and times 0.96 for the rest: the current favours the states that scatter least, and the bands change within kT of the Fermi level. With only the temperature and the phonons' excitation changed, as in Ziman's formula, it rises by 0.349% per K at 300 K, and falls to 13.4 μΩ cm at 77 K, where that formula errs high. Half of the resistivity at 77 K comes from phonons under 5.9 meV.", "The mean free path, weighted by the current, is 3.44 nm. A square wire 8 nm wide along the best of three directions at right angles would have 53.1 μΩ cm, if its walls scatter every electron diffusely. Wires in other directions may differ: in our two tests on cubic metals, they gave up to 7% more in NiAl, and about twice as much in ReO₃.", "By Drude's formula, the resistivity is scaled from the plasma energy on the Fermi surface's mesh to the converged one. The mean free path isn't scaled, and its change with the mesh isn't given. With an eighth of the points on the mesh for the Fermi surface, the resistivity comes out within 1%, and the wire's differs by under 1%. The full mesh's density of states is within 3% of the converged one. These numbers are from the run at 13, 39 and 104 Å. At q = (0, 0, 1.5) and q = (0.5, 0, 0.5) in the reciprocal axes of the cell that is given, where a distortion would double the primitive cell, the phonons are merely interpolated, so an instability there could be missed. The usual correction of the interpolated phonons, from a finer mesh of k-points, couldn't be had, so they are interpolated plainly, which can put λ a fifth or more off.", "The Fermi level lies on a narrow peak, where the density of states is 32% above its mean over about 0.2 eV either way. The smeared phonons don't feel that peak, and scattering would wash it out, so λ may be too high."]}, "run_times": {"this_property": ["r²SCAN single point, 2 runs (6 atoms): 7 s (100 k-points) and 7 s (784 k-points) on 4 vCPUs (Intel Xeon).", "r²SCAN relaxation, 2 runs (6 atoms): 7 s (432 k-points, 6 steps) and 17 s (784 k-points, 4 steps) on 4 vCPUs.", "r²SCAN DFPT electron–phonon coupling with its ground state, Boltzmann resistivity and Eliashberg equations (6 atoms, 432 k-points, 16-point q-mesh, 8,192-point fine k- and q-mesh): 10 min on 60 vCPUs (AMD EPYC).", "r²SCAN DFPT electron–phonon coupling with its ground state, Boltzmann resistivity and Eliashberg equations, completed despite an imaginary phonon, 3 runs (6 atoms): from 8.7 min (392 k-points, 49-point q-mesh, 10,584-point fine k- and q-mesh) to 1.7 h (800 k-points, 100-point q-mesh, 21,600-point fine k- and q-mesh) on 60 vCPUs, summing to 2.1 h.", "Together these used 139 vCPU-hours."]}}